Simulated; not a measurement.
{"material": "amorphous Hf₆₇Y₃₃ oxynitride with 22% N", "nominal_atomic_percent": {"Hf": 25.25, "N": 13.71, "O": 48.6, "Y": 12.44}, "how_its_cells_were_made": "The learned potential PET-MAD-S 1.6 cooled 6 melts of about 100 atoms (starting temperature 4300 to 4500 K) at 96 to 290 K/ps, with its pressure corrected to DFT's, to 45% of their starting temperature, and then to 300 K in a few ps. VASP, in r²SCAN+rVV10 without spin, then relaxed each glass's atoms and volume at 0 K. Springs kept the hot anions from pairing. So fast a quench leaves more disorder than a real glass has, and the composition may really crystallise or unmix.", "cells": 6, "density": {"method": "The volume that VASP's r²SCAN+rVV10 gave after the learned potential's quench.", "known_error": "It was 4% from the measured density (root mean square) in 45 oxide glasses and dense films.", "g_per_cm3": 8.15}, "thermal_conductivity": {"method": "Calculated by the harmonic theory of Allen and Feldman, in r²SCAN+rVV10 without spin, by our plane-wave PAW DFT code. That relaxed each cell's atoms again at its volume, to 0.003 eV/Å, and found its force constants by perturbation theory, at 500 eV and Γ. They were interpolated to 4×4×4 wavevectors, with the long-ranged forces of the Born charges. A mode's diffusivity sums its couplings to the others by the heat flux, and we gave that sum's delta function a Gaussian's standard deviation of 1 to 1.1 meV, which is four spacings of the lower half of the modes. The modes have Bose–Einstein statistics, and the structure is frozen at every temperature. Anharmonicity, the long free paths of sound waves, any electrons' heat and a film's interfaces are left out.", "known_error": "It usually reads low, and it failed its check on films. For about 55 bulk oxide glasses at room temperature, it gave a median 0.8 of the measured value, and 0.65 to 1.1 for eight in ten. About a quarter of those were measured as diffusivities, which we multiplied by our own heat capacities. For 19 oxide and nitride films the median was 0.8 too, but that range was 0.5 to 1.6, and it predicted the changes between one laboratory's films no better than assuming none. In–Zn and In–Ga–Zn oxides read 0.45 to 0.75, and no oxide of Hf or Zr could be checked. Other temperatures are nearly unchecked, and the cold values can be much lower still, as Si₃N₄'s was at 100 K.", "numerical_tests": "In tests on three to fourteen oxide cells each, other k-points, a higher cutoff or HSE06 moved the value at 300 K by under 2%. Twice the atoms moved Al₂O₃'s by 2%, and SiO₂'s by −1 ± 8%. VASP's force constants, with our own sum, agreed within 3% in two cells.", "at_300_k_w_per_m_k": 0.805, "its_standard_error_over_the_cells": 0.01, "by_cell_at_300_k_w_per_m_k": {"1": 0.767, "2": 0.85, "3": 0.835, "4": 0.784, "5": 0.803, "6": 0.791}, "thermal_diffusivity_at_300_k_mm2_per_s": 0.337, "by_temperature_w_per_m_k": {"100 K": 0.415, "150 K": 0.563, "200 K": 0.672, "250 K": 0.75, "300 K": 0.805, "400 K": 0.873, "500 K": 0.91, "600 K": 0.933}}, "minimum_thermal_conductivity": {"method": "Cahill and Pohl's formula, for comparison, with the speeds of sound from Voigt's averages of VASP's r²SCAN+rVV10 elastic constants. For those a learned potential proposed how the ions follow a strain.", "known_error": "For about 75 oxides and nitrides, the value at 300 K was a median 1.0 times the measured one, and 0.7 to 1.6 for eight in ten. Such cells' Young's moduli average about a fifth under the measured ones, so the speeds are probably a tenth low.", "longitudinal_and_transverse_speeds_km_per_s": [4.84, 2.5], "at_300_k_w_per_m_k": 0.88, "at_high_temperature_w_per_m_k": 0.97}, "thermodynamics": {"method": "Our harmonic sums over the same r²SCAN+rVV10 modes of our DFT code, at constant volume.", "known_error": "They weren't checked against measurements. They leave out anharmonicity, expansion, the glass transition and the configurational entropy.", "heat_capacity_j_per_g_k": {"100 K": 0.128, "150 K": 0.188, "200 K": 0.234, "250 K": 0.268, "300 K": 0.293, "400 K": 0.324, "500 K": 0.341, "600 K": 0.352}, "vibrational_entropy_at_300_k_j_per_k_and_mole_of_atoms": 21.1, "zero_point_energy_mev_per_atom": 64.5}, "vibrations": {"method": "Our sums over the same harmonic r²SCAN+rVV10 modes and Allen–Feldman diffusivities of our DFT code, with the cells pooled. A participation ratio is 1 where all atoms share a mode's energy equally.", "known_error": "They weren't checked against measurements. In four cells of various glasses, VASP's wavenumbers agreed within about 5 cm⁻¹ (root mean square). So small a cell describes the lowest band poorly, and overstates a localised mode's participation ratio.", "columns": ["per cent of the modes", "their mean diffusivity in mm²/s", "per cent of the conductivity at 300 K", "their mean participation ratio at Γ", "per cent of the infrared intensity at Γ, by the Born charges of every cell"], "by_wavenumber_per_cm": {"0 to 50": [1.9, 0.791, 5.8, 0.2, 0.1], "50 to 100": [8.5, 0.488, 15.6, 0.26, 1.0], "100 to 150": [11.5, 0.401, 17.2, 0.28, 1.6], "150 to 200": [9.7, 0.36, 12.7, 0.32, 3.3], "200 to 250": [8.4, 0.26, 7.6, 0.33, 5.6], "250 to 300": [7.1, 0.232, 5.5, 0.32, 11.2], "300 to 350": [6.5, 0.27, 5.5, 0.3, 17.0], "350 to 400": [6.7, 0.301, 6.0, 0.29, 15.7], "400 to 450": [7.2, 0.315, 6.2, 0.31, 13.4], "450 to 500": [6.9, 0.299, 5.2, 0.3, 9.8], "500 to 550": [6.2, 0.291, 4.2, 0.28, 6.5], "550 to 600": [5.6, 0.288, 3.4, 0.27, 6.1], "600 to 650": [4.1, 0.262, 2.0, 0.26, 3.4], "650 to 700": [3.4, 0.273, 1.6, 0.24, 2.1], "700 to 750": [3.0, 0.213, 1.0, 0.18, 1.3], "750 to 800": [2.1, 0.1, 0.3, 0.1, 1.1], "800 to 850": [0.8, 0.054, 0.1, 0.04, 0.7], "850 to 900": [0.2, 0.014, 0.0, 0.03, 0.2]}}, "dielectric_response": {"method": "Perturbation theory in r²SCAN+rVV10 by our DFT code, on a shifted 2×2×2 mesh, with the ions' part from the harmonic modes at Γ. One soft mode can dominate that part in a cell, so these are medians over every cell.", "known_error": "These weren't themselves checked against measurements. In 356 oxide cells both constants were a median 2% above those of a method in VASP, whose static constant erred by about 25% against measured oxides. That one was 1.6 to 1.8 times too high for five of nine films with much La or Zr, and only 0.4 to 0.6 of the four highest measured constants, those of Nb₂O₅, SrTa₂O₆, LaLuO₃ and a bismuth borate.", "electronic_dielectric_constant": 4.82, "static_dielectric_constant": 21.1, "mean_born_charges_e": {"Hf": 4.71, "N": -3.14, "O": -2.56, "Y": 3.94}}, "notes_on_the_results": {"remarks": ["1 of the 6 melts showed Bragg peaks at first, and ended amorphous only when cooled again, faster."]}, "run_times": ["r²SCAN+rVV10 relaxation, perturbation theory with a field and Allen–Feldman sums in our DFT code, 6 runs (98 to 101 atoms): 763 to 918 s each on 16 vCPUs (AMD EPYC)."]}